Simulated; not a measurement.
{"formula": "BaCa(SO4)2", "space_group": "P-3m1", "property": "Seebeck coefficient against doping and temperature", "of": {"carriers": "electrons"}, "method": {"name": "Boltzmann equation at a constant relaxation time, on HSE06's bands with spin–orbit coupling, as our own script fitted them to its levels and r²SCAN's", "program": "The DFT code and BoltzTraP2 26.3.1", "known_error": "In our only tests with gaps over 1 eV in r²SCAN, on three oxides and TiCoSb, whose gaps reach 2.2 eV, it fell short of all 14 measured coefficients, typically by a third."}, "notes": ["BoltzTraP2 interpolated the bands from 49 k-points that symmetry leaves distinct, and misses further points near the edges by about 1 meV.", "Each mass is that of one parabolic band with as many electrons and the same conductivity or Seebeck coefficient.", "The values without an axis are for grains of all orientations side by side.", "While one sign of carrier conducts, the coefficient depends on how the relaxation time changes with energy, and not on its length. The second set of values has scattering in proportion to the density of states, which in doped crystals missed measurements by more, nearly always falling short, and sometimes had the wrong sign.", "The highest power factor is sought among the dopings of 10¹⁷ to 10²¹ per cm³ that give the coefficient the carriers' own sign, and leave the Fermi level within 0.5 eV of the gap.", "Doping only moves the Fermi level in the static crystal's bands, which is crude at 10²¹ per cm³. Phonon drag and polarons are left out, and whether the crystal can be so doped or so heated isn't calculated.", "The remaining notes are on the crystal's structure and ground state.", "The gap in r²SCAN is typically 20 to 30% too narrow, by our tests."], "caution": "Some of these results are doubtful; see the notes after them.", "structure": {"cell": {"a": 5.333, "c": 7.754}, "sites": [["Ba", "1a", 0, 0, 0], ["Ca", "1b", 0, 0, 0.5], ["S", "2d", "1/3", "2/3", 0.2331], ["O", "2d", "1/3", "2/3", 0.0427], ["O", "6i", 0.1823, 0.8177, 0.2961]], "relaxed_in": "r²SCAN", "starting_structure": "a calculated one from the Alexandria database"}, "values": {"net_doping_per_cm3": [1e+18, 1e+19, 1e+20, 1e+21], "seebeck_coefficient_microvolt_per_K": {"300 K": [-436, -243, -86, null], "600 K": [-527, -330, -149, null], "900 K": [-580, -382, -194, -56]}, "seebeck_coefficient_with_scattering_by_density_of_states_microvolt_per_K": {"300 K": [-386, -198, -58, null], "600 K": [-478, -283, -110, null], "900 K": [-530, -333, -149, -25]}, "seebeck_coefficient_by_axis_microvolt_per_K": {"a": {"300 K": [-436, -243, -86, null], "600 K": [-527, -331, -150, null], "900 K": [-581, -384, -195, -63]}, "c": {"300 K": [-436, -243, -85, null], "600 K": [-525, -329, -148, null], "900 K": [-577, -380, -191, -41]}}, "conductivity_over_relaxation_time_1e18_per_ohm_m_s": {"300 K": [0.043, 0.43, 4.2, null], "600 K": [0.042, 0.42, 4.1, null], "900 K": [0.041, 0.41, 4.0, 34]}, "conductivity_over_relaxation_time_by_axis_1e18_per_ohm_m_s": {"a": {"300 K": [0.043, 0.43, 4.2, null], "600 K": [0.042, 0.42, 4.1, null], "900 K": [0.041, 0.41, 4.0, 36]}, "c": {"300 K": [0.044, 0.44, 4.2, null], "600 K": [0.043, 0.43, 4.1, null], "900 K": [0.041, 0.41, 4.0, 32]}}, "fermi_level_above_the_conduction_band_bottom_eV": {"300 K": [-0.06, 0.0, 0.12, null], "600 K": [-0.19, -0.06, 0.1, null], "900 K": [-0.33, -0.15, 0.06, 0.5]}, "conductivity_mass_in_electron_masses": {"300 K": [0.65, 0.65, 0.67, null], "600 K": [0.67, 0.67, 0.68, null], "900 K": [0.69, 0.69, 0.7, 0.82]}, "seebeck_mass_in_electron_masses": {"300 K": [0.64, 0.64, 0.65, null], "600 K": [0.65, 0.65, 0.65, null], "900 K": [0.65, 0.65, 0.65, 0.63]}, "highest_power_factor_over_relaxation_time_1e10_W_per_m_K2_s": {"300 K": 3.3, "600 K": 9.2, "900 K": 16}, "doping_at_that_power_factor_per_cm3": {"300 K": 5e+19, "600 K": 1e+20, "900 K": 2e+20}, "seebeck_coefficient_at_that_power_factor_microvolt_per_K": {"300 K": -130, "600 K": -136, "900 K": -139}, "gap_of_these_bands_eV": 7.19}, "ground_state": {"method": "r²SCAN", "program": "dft", "energy_above_hull_meV_per_atom": 37, "magnetic_order": "none"}, "notes_on_the_results": {"notes": ["The bands are r²SCAN's, corrected by a fit to HSE06's own levels at 38 k-points. Near the edges the fit misses a point that is left out of it by about 1 meV, on average.", "The bands have a gap of 7.19 eV, against a gap of 6.01 eV in r²SCAN with spin–orbit coupling.", "Within 0.3 eV of their bottom, the conduction bands have minima at Γ (one valley).", "A null Seebeck coefficient at one doping is where the Fermi level would lie over 0.5 eV beyond the gap, which wasn't calculated."]}, "run_times": {"this_property": ["r²SCAN+SOC single point with band energies, 3 runs (12 atoms, 75 k-points): from 9 s (bands at 7 k-points) to 22 s (bands at 31 k-points) on 16 vCPUs (Intel Xeon), summing to 52 s.", "Gaussian-process model of a hybrid's correction to the bands, 3 runs: 1 s each on 4 vCPUs (Intel Xeon), summing to 3 s.", "HSE06+SOC single point with band energies, 2 runs (12 atoms, 36 k-points, light settings): 3.1 min (bands at 13 k-points) and 3.3 min (bands at 18 k-points) on 16 vCPUs (Intel Xeon).", "BoltzTraP2, band interpolation and Boltzmann transport (12 atoms, 8 bands, 49 irreducible k-points): 4 s on 4 vCPUs (Intel Xeon).", "BoltzTraP2, band interpolation and search for valleys (12 atoms, 8 bands, 49 irreducible k-points): 2 s on 4 vCPUs (Intel Xeon).", "Together these used 1.9 vCPU-hours."]}}